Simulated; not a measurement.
{"formula": "YVO4", "space_group": "I4_1/a", "property": "infrared spectrum", "method": {"name": "r²SCAN, from the harmonic vibrations at Γ and the Born charges", "program": "dft", "known_error": "In our tests of r²SCAN on 200 measured infrared and Raman lines of 41 crystals, half of the frequencies were within 1.6% and nine in ten within 7%, soft ones worst, but no intensity was compared with a measurement."}, "notes": ["By symmetry, the optical modes are 3Ag + 5Bg + 5Eg, seen in Raman spectra alone; 4Au + 4Eu, seen in infrared spectra alone; and 3Bu, seen in neither.", "Only a few kinds of bond are examined in naming a mode's motion, so it may also stretch others.", "The lines are at their harmonic, transverse frequencies. Stability away from Γ wasn't calculated. Intensities are areas, averaged over directions and for a mole of the formula as it's written. A relative one has the largest as 100, and is null where symmetry forbids the line. Brackets give the direction of the field that is absorbed. Only the main shares of the kinetic energy are given.", "The remaining notes are on the crystal's structure and ground state.", "A real form can lie above another if it is made at high pressure or temperature. DFT can also misrank two forms, as r²SCAN puts rutile above anatase, and hcp Co above bcc.", "In our tests on thirteen oxides of pentavalent V, the gap in r²SCAN was from 13% narrower than the measured one to 30% wider, and more often wider."], "values": {"infrared_active_lines": 8, "strongest_line_cm-1": 749, "its_intensity_km_per_mol": 3277, "total_intensity_km_per_mol": 6435, "highest_polar_longitudinal_frequency_cm-1": 920, "lines": [{"frequency_cm-1": 152, "symmetry": "Eg", "relative_intensity": null, "raman_active": true, "kinetic_energy": "Y 85%"}, {"frequency_cm-1": 167, "symmetry": "Bg", "relative_intensity": null, "raman_active": true, "kinetic_energy": "V 48%, Y 30%, O 23%", "motion": "shifts VO₄ groups"}, {"frequency_cm-1": 173, "symmetry": "Eu (⊥ c)", "relative_intensity": 15, "raman_active": false, "kinetic_energy": "O 76%, Y 23%"}, {"frequency_cm-1": 199, "symmetry": "Au (∥ c)", "relative_intensity": 6, "raman_active": false, "kinetic_energy": "Y 50%, V 34%, O 16%"}, {"frequency_cm-1": 204, "symmetry": "Bg", "relative_intensity": null, "raman_active": true, "kinetic_energy": "Y 68%, O 18%", "motion": "stretches Y–O"}, {"frequency_cm-1": 205, "symmetry": "Eg", "relative_intensity": null, "raman_active": true, "kinetic_energy": "O 56%, V 33%", "motion": "shifts VO₄ groups"}, {"frequency_cm-1": 235, "symmetry": "Eu (⊥ c)", "relative_intensity": 18, "raman_active": false, "kinetic_energy": "O 45%, Y 33%, V 22%", "motion": "stretches Y–O"}, {"frequency_cm-1": 246, "symmetry": "Ag", "relative_intensity": null, "raman_active": true, "kinetic_energy": "O 100%", "motion": "turns VO₄ groups"}, {"frequency_cm-1": 275, "symmetry": "Au (∥ c)", "relative_intensity": 8, "raman_active": false, "kinetic_energy": "O 85%", "motion": "bends VO₄ groups"}, {"frequency_cm-1": 314, "symmetry": "Bu", "relative_intensity": null, "raman_active": false, "kinetic_energy": "O 100%", "motion": "turns VO₄ groups"}, {"frequency_cm-1": 321, "symmetry": "Eg", "relative_intensity": null, "raman_active": true, "kinetic_energy": "O 77%, V 20%", "motion": "turns VO₄ groups"}, {"frequency_cm-1": 348, "symmetry": "Ag", "relative_intensity": null, "raman_active": true, "kinetic_energy": "O 100%", "motion": "bends VO₄ groups"}, {"frequency_cm-1": 362, "symmetry": "Eu (⊥ c)", "relative_intensity": 9, "raman_active": false, "kinetic_energy": "O 85%", "motion": "bends VO₄ groups"}, {"frequency_cm-1": 370, "symmetry": "Bg", "relative_intensity": null, "raman_active": true, "kinetic_energy": "O 96%", "motion": "bends VO₄ groups"}, {"frequency_cm-1": 422, "symmetry": "Bg", "relative_intensity": null, "raman_active": true, "kinetic_energy": "O 96%", "motion": "bends VO₄ groups"}, {"frequency_cm-1": 438, "symmetry": "Eg", "relative_intensity": null, "raman_active": true, "kinetic_energy": "O 92%", "motion": "bends VO₄ groups"}, {"frequency_cm-1": 479, "symmetry": "Au (∥ c)", "relative_intensity": 3, "raman_active": false, "kinetic_energy": "O 97%", "motion": "bends VO₄ groups"}, {"frequency_cm-1": 496, "symmetry": "Bu", "relative_intensity": null, "raman_active": false, "kinetic_energy": "O 100%", "motion": "bends VO₄ groups"}, {"frequency_cm-1": 736, "symmetry": "Au (∥ c)", "relative_intensity": 38, "raman_active": false, "kinetic_energy": "O 71%, V 29%", "motion": "stretches V–O antisymmetrically"}, {"frequency_cm-1": 749, "symmetry": "Eu (⊥ c)", "relative_intensity": 100, "raman_active": false, "kinetic_energy": "O 62%, V 38%", "motion": "stretches V–O antisymmetrically"}, {"frequency_cm-1": 760, "symmetry": "Eg", "relative_intensity": null, "raman_active": true, "kinetic_energy": "O 67%, V 32%", "motion": "stretches V–O antisymmetrically"}, {"frequency_cm-1": 821, "symmetry": "Bg", "relative_intensity": null, "raman_active": true, "kinetic_energy": "O 67%, V 32%", "motion": "stretches V–O antisymmetrically"}, {"frequency_cm-1": 831, "symmetry": "Bu", "relative_intensity": null, "raman_active": false, "kinetic_energy": "O 100%", "motion": "stretches V–O symmetrically"}, {"frequency_cm-1": 847, "symmetry": "Ag", "relative_intensity": null, "raman_active": true, "kinetic_energy": "O 100%", "motion": "stretches V–O symmetrically"}]}, "structure": {"origin_choice": 2, "cell": {"a": 5.028, "c": 11.203}, "sites": [["Y", "4a", 0, 0.25, 0.125], ["V", "4b", 0, 0.25, 0.625], ["O", "16f", 0.1446, 0.0034, 0.2946]], "relaxed_in": "r²SCAN", "starting_structure": "a calculated one from the Open Quantum Materials Database"}, "measured": ["The measured highest Raman-active phonon that isn't an LO mode is 828 cm⁻¹, in a phase made by pressure, at room temperature, by Raman scattering (Jayaraman et al., Journal of Physics and Chemistry of Solids, 1987).", "A measured frequency includes anharmonicity, which a harmonic one leaves out, and a mode that the measurement doesn't see can lie higher."], "ground_state": {"method": "r²SCAN", "program": "dft", "energy_above_hull_meV_per_atom": 24, "magnetic_order": "none"}, "notes_on_the_results": {"notes": ["The Born charges, as means over directions and each element's atoms, are 4.49 for Y, 4.39 for V and −2.22 for O. A line's dipole needn't follow from the mean Born charges, since their principal values run from −3.90 to −1.15 for O.", "The remaining notes are on the crystal's structure and ground state.", "The crystal's relaxation began in space group C2/c with 12 atoms in the primitive cell, and ended within 0.03 Å of the higher symmetry of space group I4_1/a.", "The crystal lies 24 meV per atom above another structure of this formula, a measured one (COD 9009764) in space group I4_1/amd."]}, "run_times": {"this_property": ["r²SCAN DFPT Γ-point phonons, permittivity and Born charges with their ground state (12 atoms, 75 k-points, further k-points of its own for the field's response): 14 s on 16 vCPUs (AMD EPYC)."]}}